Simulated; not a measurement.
{"material": "P2₁/m Nb₂Se₃(10-1) on R3m NiS(11-20)", "family": "joints between two conductors", "design": {"substrate": "NiS", "film": "Nb2Se3", "fit": 1}, "method": "One abrupt interface between two stoichiometric slabs in vacuum, at 0 K, with the film strained to the substrate. Indices are on the axes of each space group's standard setting. Each crystal was relaxed beforehand in r²SCAN+rVV10 in VASP. The learned potential PET-MAD ranked its faces and endings, and with D3 chose the arrangement, and but for magnetic metals and some other magnets set the film's thinning and inner displacements and each slab's far face, which DFT holds as they are. r²SCAN+rVV10 in our DFT code (PAW, 480 eV, dipole correction) relaxed up to 6 Å on each side of the interface, and the same atoms of each slab alone, for up to three pairs of endings. The values are those of the pair whose joined cell has the lowest energy in that DFT, once their unlike far faces are allowed for. The joined cells have the same atoms, and what one far face costs more than another is taken from single points of the same method, on slabs as wide as one repeat of the ending, which have those far faces, as the potential relaxed them, under the same top.", "check_against_measurements": {"summary": "The works were compared with published values for 30 pairs. The 6 pairs of solid elements, whose values rest on estimated surface energies, were 0.27 J/m² off (root mean square), but the 24 of a metal on a carbide, nitride or boride, mostly measured as liquid drops and then raised by 28% (the median by which the solid metals' calculated surface energies exceed their liquids' measured surface tensions), were 1.3 J/m² too high on average, and their differences hardly beat predicting none (1.15 against 1.26 J/m²). The work functions of 41 faces, nearly all of elements, were 0.31 eV off, and 0.11 eV too low on average. Works between other compounds, and the distance, are unchecked. About a fifth of the library was added after this comparison: most of its magnets, ordered alloys and semimetals, every crystal of over 24 atoms, and those with Pr, Nd or a noble gas.", "properties": {"work of separation": {"bar": "missed, with an error in a change of 1.18 J/m², against a bar of 0.45 and 1.44 for predicting no change", "least_change_taken_as_resolved": "1.45 J/m²"}, "contact potential": {"bar": "missed, with an error in a change of 0.41 eV, against a bar of 0.30 and 0.82 for predicting no change", "least_change_taken_as_resolved": "0.45 eV"}}}, "warnings": ["Nothing tests how far the two crystals would react in time, or whether this interface could be grown. Other faces, endings or oxygen contents can give very different values."], "caution": "Some of these results are doubtful; see the notes after them.", "substrate": {"formula": "NiS", "space_group": "R3m", "lattice_lengths_A": [9.471, 9.471, 3.118], "face": "(11-20)", "cells_in_the_ending": 1, "outer_planes_before_relaxing": "S, Ni at 0.3 Å, NiS at 1.6 Å, Ni at 2.8 Å", "on_the_relaxed_bare_face": "each element's outermost atom lies at a depth of 0.0 Å for S and 0.6 Å for Ni", "bare_work_function_eV": 5.51}, "film": {"formula": "Nb2Se3", "space_group": "P2_1/m", "lattice_lengths_A": [6.554, 3.453, 9.237], "face": "(10-1)", "cells_in_the_ending": 1, "outer_planes_before_relaxing": "Se₂, NbSe at 0.6 Å, Nb₂ at 1.8 Å, NbSe at 3.1 Å", "on_the_relaxed_bare_face": "each element's outermost atom lies at a depth of 0.0 Å for Se and 1.0 Å for Nb", "note": "The lattice lengths are the unstrained crystal's, and the bare levels the strained film's.", "bare_work_function_eV": 4.86}, "fit": "2 cells of Nb₂Se₃(10-1) on 4 of NiS(11-20), with [010] along [1-10-4], in 68.2 Å² and 112 atoms; the film is strained by +3.0% and −3.8% in the plane and +0.4% along its normal", "values": {"work_of_separation_J_per_m2": 0.46, "shortest_distance_across_A": 2.6, "contact_potential_eV": -0.65}, "standard_errors": {}, "definitions": {"work_of_separation_J_per_m2": "The energy to part the interface into two relaxed slabs, with the film still strained.", "shortest_distance_across_A": "The shortest distance between an atom of the substrate and one of the film.", "contact_potential_eV": "The film's work function less the substrate's, on the bare faces that join."}, "search": ["the learned potential PET-MAD, with D3's dispersion, relaxed 48 placings of 3 pairs of endings, and has a work of separation of 0.58 J/m² for this one", "NiS ends, before relaxing and in one cell of its face, in S, Ni at 0.3 Å, NiS at 1.6 Å, Ni at 2.8 Å", "Nb₂Se₃ ends, before relaxing and in one cell of its face, in Se₂, NbSe at 0.6 Å, Nb₂ at 1.8 Å, NbSe at 3.1 Å"], "other_endings": ["in the same DFT with NiS ending in Ni, S at 0.3 Å, S at 1.9 Å, Ni at 2.2 Å, which ranks 0.21 J/m² behind: contact potential −0.79 eV and work of separation 0.44 J/m², with a bare work function of 5.66 eV for NiS and Se–Ni nearest across (its joined cell's furthest atom, of Ni, moved 1.09 Å; less sure, for a rearranged bare slab)", "in the same DFT with NiS ending in NiS, Ni at 1.2 Å, S at 1.6 Å, which ranks 0.24 J/m² behind: contact potential −0.47 eV and work of separation 0.19 J/m², with a bare work function of 5.34 eV for NiS and Se–Ni nearest across (its joined cell's furthest atom, of Ni, moved 1.08 Å)"], "bonding": "shortest distance across 2.60 Å (Se–Ni, the film's atom first); contacts within 1.17 times their covalent radii and 0.7 Å of both atoms' shortest: Se–Ni 2.9 per nm² at 2.60–2.73 Å, Nb–S 1.5 per nm² at 3.06 Å", "structure": {"cell_A": [[-4.157, 5.468, 0.0], [-8.314, -5.468, 0.0], [0.0, 0.0, 38.4]], "symbols": "S Ni Ni S Ni S S Ni Ni S Ni S S Ni Ni S Ni S S Ni Ni S Ni S S Ni Ni S Ni S S Ni Ni S Ni S S Ni Ni S Ni S S Ni Ni S Ni S S Ni Ni S Ni S S Ni Ni S Ni S S Ni Ni S Ni S S Ni Ni S Ni S Se Se Se Nb Nb Nb Nb Se Se Se Se Se Se Nb Nb Nb Nb Se Se Se Se Se Se Nb Nb Nb Nb Se Se Se Se Se Se Nb Nb Nb Nb Se Se Se", "substrate_atoms": 72, "positions_from_the_learned_potential_A": [[-8.24, 0.68, 6.9], [-3.6, -0.76, 7.53], [-9.47, 1.38, 8.65], [-5.18, -1.93, 8.45], [-3.11, -0.67, 9.99], [-7.89, 0.95, 10.22], [-5.79, -1.81, 11.8], [-8.32, 2.01, 12.14], [-4.16, -1.29, 13.39], [-6.83, 0.89, 13.39], [-8.32, 2.01, 14.64], [-5.79, -1.82, 15.0], [-7.85, 0.93, 16.58], [-3.09, -0.69, 16.78], [-9.36, 1.42, 18.17], [-4.9, -1.87, 18.35], [-3.23, -0.7, 19.24], [-7.88, 0.91, 19.89], [-5.13, 0.68, 6.9], [-4.64, 4.71, 7.53], [-6.36, 1.38, 8.65], [-6.22, 3.53, 8.45], [-4.15, 4.8, 9.99], [-4.78, 0.95, 10.22], [-6.83, 3.65, 11.8], [-5.2, 2.01, 12.14], [-5.2, 4.17, 13.39], [-3.71, 0.89, 13.39], [-5.2, 2.01, 14.64], [-6.83, 3.65, 14.97], [-4.77, 0.9, 16.52], [-4.17, 4.74, 16.88], [-6.22, 1.43, 18.14], [-5.89, 3.61, 18.16], [-4.31, 4.74, 19.37], [-4.73, 0.84, 19.73], [-2.01, 0.68, 6.9], [-9.84, -0.76, 7.53], [-3.24, 1.38, 8.65], [-3.1, 3.53, 8.45], [-9.34, -0.67, 9.99], [-1.66, 0.95, 10.22], [-3.71, 3.65, 11.8], [-2.08, 2.01, 12.14], [-10.4, -1.29, 13.39], [-8.91, -4.57, 13.39], [-2.08, 2.01, 14.64], [-3.71, 3.65, 14.99], [-1.63, 0.94, 16.51], [-9.35, -0.71, 16.91], [-3.16, 1.43, 18.05], [-2.76, 3.6, 18.24], [-9.47, -0.74, 19.42], [-1.64, 0.9, 19.59], [-11.36, 0.68, 6.9], [-6.72, -0.76, 7.53], [-8.43, -4.09, 8.65], [-8.3, -1.93, 8.45], [-6.23, -0.67, 9.99], [-11.01, 0.95, 10.22], [-8.91, -1.81, 11.8], [-7.28, -3.45, 12.14], [-7.28, -1.29, 13.39], [-9.95, 0.89, 13.39], [-7.28, -3.45, 14.64], [-8.91, -1.81, 15.0], [-10.97, 0.89, 16.52], [-6.25, -0.72, 16.91], [-8.33, -4.06, 18.06], [-7.95, -1.85, 18.25], [-6.39, -0.67, 19.4], [-10.99, 0.82, 19.58], [-1.67, 1.98, 31.41], [-6.14, -3.16, 31.5], [-4.66, -0.18, 31.02], [-2.15, -0.45, 30.55], [-7.79, -4.09, 29.8], [-6.73, -1.45, 29.66], [-4.05, 0.34, 28.5], [-1.49, 0.1, 28.21], [-8.38, -2.4, 28.0], [-4.65, -2.17, 27.83], [-3.94, 0.39, 25.57], [-8.53, -4.85, 25.49], [-7.04, -1.85, 25.16], [-4.51, -2.13, 24.83], [-1.74, -0.51, 23.78], [-8.93, -3.18, 23.65], [-6.42, -1.25, 22.77], [-3.87, -1.6, 22.33], [-2.45, 1.39, 22.26], [-6.89, -3.71, 22.1], [-3.75, 4.71, 31.41], [-8.22, -0.43, 31.5], [-6.74, 2.56, 31.02], [-4.23, 2.28, 30.55], [-9.87, -1.36, 29.8], [-8.81, 1.29, 29.66], [-6.13, 3.07, 28.5], [-3.57, 2.84, 28.21], [-10.46, 0.33, 28.0], [-6.73, 0.56, 27.83], [-6.03, 3.12, 25.65], [-10.54, -2.08, 25.37], [-9.17, 0.87, 25.1], [-6.63, 0.63, 24.91], [-4.09, 2.58, 23.86], [-11.2, -0.3, 23.63], [-8.4, 1.36, 22.69], [-5.88, 1.21, 22.52], [-4.42, 4.17, 21.84], [-9.08, -1.1, 21.99]], "relaxed_positions_A": [[-8.24, 0.68, 6.9], [-3.6, -0.76, 7.53], [-9.47, 1.38, 8.65], [-5.18, -1.93, 8.45], [-3.11, -0.67, 9.99], [-7.89, 0.95, 10.22], [-5.79, -1.81, 11.8], [-8.32, 2.01, 12.14], [-4.16, -1.29, 13.39], [-6.83, 0.89, 13.39], [-8.32, 2.01, 14.64], [-5.79, -1.81, 14.99], [-7.86, 0.93, 16.56], [-3.13, -0.69, 16.81], [-9.36, 1.42, 18.14], [-4.89, -1.85, 18.31], [-3.24, -0.68, 19.27], [-7.87, 0.94, 19.84], [-5.13, 0.68, 6.9], [-4.64, 4.71, 7.53], [-6.36, 1.38, 8.65], [-6.22, 3.53, 8.45], [-4.15, 4.8, 9.99], [-4.78, 0.95, 10.22], [-6.83, 3.65, 11.8], [-5.2, 2.01, 12.14], [-5.2, 4.17, 13.39], [-3.71, 0.89, 13.39], [-5.2, 2.01, 14.64], [-6.83, 3.66, 14.97], [-4.77, 0.92, 16.52], [-4.17, 4.74, 16.89], [-6.24, 1.45, 18.11], [-5.9, 3.62, 18.2], [-4.32, 4.76, 19.4], [-4.75, 0.87, 19.74], [-2.01, 0.68, 6.9], [-9.84, -0.76, 7.53], [-3.24, 1.38, 8.65], [-3.1, 3.53, 8.45], [-9.34, -0.67, 9.99], [-1.66, 0.95, 10.22], [-3.71, 3.65, 11.8], [-2.08, 2.01, 12.14], [-10.4, -1.29, 13.39], [-8.91, -4.57, 13.39], [-2.08, 2.01, 14.64], [-3.71, 3.66, 14.99], [-1.64, 0.93, 16.52], [-9.35, -0.71, 16.89], [-3.17, 1.42, 18.06], [-2.8, 3.6, 18.29], [-9.46, -0.72, 19.38], [-1.62, 0.93, 19.63], [-11.36, 0.68, 6.9], [-6.72, -0.76, 7.53], [-8.43, -4.09, 8.65], [-8.3, -1.93, 8.45], [-6.23, -0.67, 9.99], [-11.01, 0.95, 10.22], [-8.91, -1.81, 11.8], [-7.28, -3.45, 12.14], [-7.28, -1.29, 13.39], [-9.95, 0.89, 13.39], [-7.28, -3.45, 14.64], [-8.9, -1.81, 14.99], [-10.97, 0.89, 16.52], [-6.26, -0.71, 16.88], [-8.31, -4.06, 18.06], [-7.95, -1.86, 18.24], [-6.38, -0.65, 19.35], [-10.98, 0.84, 19.61], [-1.72, 2.01, 31.53], [-6.19, -3.13, 31.63], [-4.71, -0.15, 31.14], [-2.2, -0.42, 30.68], [-7.83, -4.07, 29.93], [-6.77, -1.42, 29.79], [-4.1, 0.37, 28.62], [-1.54, 0.13, 28.34], [-8.43, -2.37, 28.13], [-4.7, -2.14, 27.96], [-4.0, 0.44, 25.68], [-8.56, -4.79, 25.57], [-7.08, -1.8, 25.28], [-4.55, -2.05, 24.92], [-1.76, -0.45, 23.87], [-9.0, -3.07, 23.75], [-6.42, -1.23, 22.87], [-3.89, -1.54, 22.4], [-2.46, 1.44, 22.3], [-6.97, -3.65, 22.18], [-3.8, 4.74, 31.53], [-8.26, -0.4, 31.63], [-6.79, 2.58, 31.14], [-4.27, 2.31, 30.68], [-9.91, -1.33, 29.93], [-8.85, 1.32, 29.79], [-6.18, 3.1, 28.62], [-3.61, 2.87, 28.34], [-10.51, 0.36, 28.13], [-6.78, 0.59, 27.96], [-6.09, 3.17, 25.74], [-10.64, -2.02, 25.48], [-9.2, 0.94, 25.21], [-6.64, 0.68, 24.98], [-4.17, 2.56, 23.95], [-11.22, -0.25, 23.71], [-8.49, 1.45, 22.79], [-5.96, 1.24, 22.55], [-4.42, 4.2, 21.94], [-9.11, -1.04, 22.07]], "largest_force_eV_per_A": 0.033}, "notes_on_the_results": {"warnings": ["The comparison with measurements ranked the pairs of endings by their works of separation less the learned potential's costs of cutting their faces, and wasn't repeated with this ranking."]}, "run_times": ["structure search with the learned potential PET-MAD and D3 (112 atoms): 224 s on 16 vCPUs (AMD EPYC).", "r²SCAN+rVV10 relaxation of a slab in our DFT code, 7 runs (40 to 112 atoms): 69 to 474 s each on 16 vCPUs (AMD EPYC).", "r²SCAN+rVV10 single point of a slab in our DFT code, 7 runs (40 to 112 atoms): 49 to 382 s each on 16 vCPUs (AMD EPYC).", "r²SCAN+rVV10 single points of two or three slabs that differ in their far faces, for the ranking, in our DFT code, 2 runs (18 to 24 atoms): 62 to 122 s each on 16 vCPUs (Intel Xeon)."]}